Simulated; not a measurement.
{"formula": "Sr3(PO4)2", "space_group": "R-3m", "property": "point defect", "of": {"defect": "Li on Sr's site", "site": ["Sr", "6c", 0, 0, 0.2066]}, "method": {"name": "r²SCAN supercell at one k-point, searched from several starting structures in PBEsol, corrected for its size, and set against HSE06's band edges", "program": "VASP 6.6.1, with our DFT code for the band edges and the permittivity, and pydefect 0.10.1 for the correction", "known_error": "Twenty-four acceptors' levels were 0.26 eV from measured ones on average, and mostly too deep, and localised holes were up to 0.8 eV too deep; formation energies were 0.5 eV off for Schottky and Frenkel pairs, nearly all in halides, and a like calculation of neutral oxygen vacancies was 0.8 eV off."}, "notes": ["Charges from +1 to −1 were calculated, in a supercell of 78 atoms whose images lie 10.6 Å apart. There, at one mean-value k-point, away from Γ, VASP relaxed twelve defect structures with PBEsol, and then, with r²SCAN, the best at each charge that the defect held. A relaxation stops, often at its first step in the second functional, once it is predicted to gain under 4 meV more in the first or 8 meV in the second, and that gain is counted. One that runs out of steps may have up to 50 meV left. The size correction (after Kumagai and Oba) uses a static permittivity of 8.3 to 19.8 by axis. Of two sites it is on the one that is lowest at a charge of −1, by 0.76 eV in PBEsol. Its other charges were started only there, and on another site its levels may differ.", "The remaining notes are on the crystal's structure and ground state.", "The gap in r²SCAN is typically 20 to 30% too narrow, by our tests."], "caution": "Some of these results are doubtful; see the notes after them.", "values": {"host_band_gap_eV": 7.44, "stable_charges": [0, -1], "further_charges_may_be_stable": true, "transition_levels": [{"charges": "0/-1", "above_valence_band_eV": 1.38, "below_conduction_band_eV": 6.06, "kind": "hole localised at the defect"}], "formation_energy_with_fermi_level_at_valence_band_top_eV": {"0": 1.54, "-1": 2.92}, "formation_energy_with_fermi_level_in_mid_gap_eV": -0.8, "growth_for_these_energies": {"favours_the_defect": "most", "chemical_potentials_from_elements_at_0_K_eV": {"Li": -3.42, "Sr": -6.75}, "in_equilibrium_with": ["O₂ gas at 1000 K and 1 bar", "solid Sr₂P₂O₇ from the Materials Project", "solid Li₃PO₄ from the Materials Project"]}, "unpaired_electrons": {"0": 1, "-1": 0}, "capture_of_a_carrier": {"charge_before": 0, "captures": "electron", "zero_phonon_line_eV": 6.06, "relaxation_energy_eV": 1.79, "mean_phonon_energy_meV": 68, "huang_rhys_factor": 26.3, "classical_barrier_to_nonradiative_capture_eV": 2.55, "emission_peak_if_radiative_eV": 4.27, "emission_width_at_300_K_eV": 0.88}}, "structure": {"cell": {"a": 5.391, "c": 19.821}, "sites": [["Sr", "3a", 0, 0, 0], ["Sr", "6c", 0, 0, 0.2066], ["P", "6c", 0, 0, 0.4067], ["O", "6c", 0, 0, 0.3294], ["O", "18h", 0.156, 0.844, 0.5668]], "relaxed_in": "r²SCAN", "starting_structure": "a measured one from the Crystallography Open Database"}, "ground_state": {"method": "r²SCAN", "program": "our DFT code", "energy_above_hull_meV_per_atom": 0, "magnetic_order": "none"}, "notes_on_the_results": {"notes": ["Aligned by the mean electrostatic potential, HSE06's valence-band top lies 0.83 eV below r²SCAN's, and its conduction-band bottom 0.17 eV above r²SCAN's, whose gap is 6.44 eV with the supercell's settings. Unless it is said below, a deep level stays put while those edges move, so its depth changes by that edge's shift.", "At the level (0/−1) the hole is localised on a pair of O that were 3.03 Å apart. Its energy is taken from the orbital that it empties, in the distorted cell with that orbital filled, since r²SCAN would spread it out, and moves with the valence-band top from r²SCAN to HSE06. It isn't known whether the defect can turn positive, since no starting structure put a second hole into the first one's distortion.", "At a charge of −1, it has 5 O at 1.85 to 2.88 Å, where Sr had 10 O at 2.44 to 2.75 Å (of which 5 O are now 3.27 to 3.89 Å away), and lies 1.1 Å off the site. At a charge of 0 the defect has the localised hole. It is shared by two O, which close from 3.03 to 2.32 Å and hold 47% and 39% of its orbital.", "At a charge of 0 the defect can capture an electron from the conduction-band bottom, which frees 6.06 eV. The atoms then move, by 4.1 amu^½ Å in mass-weighted distance, and give 1.79 eV to phonons, so the emission peaks at 4.27 eV. Of that relaxation, 0.48 eV is the correction for the cell's size, mostly for the ions' polarisation beyond it. The motion and its forces are only those within the cell. By the forces that set off that motion, the phonons' mean energy is 68 meV, and so the Huang–Rhys factor is 26. That makes the band 0.82 eV wide at half its height in the cold, and 0.88 eV at 300 K. The two states' parabolas cross 2.5 eV up, which is the classical barrier to capture without light. Any error in HSE06's gap passes into these energies. Stiff modes rule the phonons' mean energy, so the Huang–Rhys factor is a lower bound. The electron is taken from its band's edge, though by this method it first traps itself in this crystal, by 0.70 eV, which would lower the zero-phonon line by as much. In our tests in GaN, this method's emission peaks were 0.15 to 0.9 eV too low.", "By this method a hole also traps itself in the perfect crystal, by 0.99 eV, so no more than the rest of its depth binds it to the defect.", "With the Fermi level at the valence-band top, the formation energy is 3.61 eV at a charge of +1. By these runs that charge is never stable, and in a larger cell the defect may not keep it.", "O₂ is taken as no richer than at 1000 K and 1 bar, and all else is at 0 K. With the Fermi level less than 4.52 eV below the conduction-band bottom its energy is below zero, so it would form until it had pushed the Fermi level back.", "Only the nearest neighbours are listed, so longer bonds may be left out. HSE06 often makes so wide a gap too narrow, by a few tenths of an eV or, in the widest, by over 2 eV, so levels may lie further from one edge or both than is given, and one just inside the true gap may be missed. The edges' error also passes into the formation energies of charged states, and of those with a shallow or localised carrier."]}, "run_times": {"this_property": ["Our DFT code, r²SCAN single point (13 atoms, 108 k-points): 6 s on 4 vCPUs (AMD EPYC).", "Our DFT code, HSE06 single point with band energies (13 atoms, 36 k-points, bands at 3 k-points): 30 s on 16 vCPUs (AMD EPYC).", "Our DFT code, r²SCAN single point with band energies (13 atoms, 128 k-points, bands at 4 k-points): 10 s on 4 vCPUs (AMD EPYC).", "Our DFT code, r²SCAN DFPT Γ-point phonons, permittivity and Born charges with their ground state (13 atoms, 108 k-points, further k-points of its own for the field's response): 18 s on 16 vCPUs (AMD EPYC).", "pydefect, finite-size charge corrections, 23 runs: 2 to 3 s each on 4 vCPUs (AMD EPYC), summing to 59 s.", "Its runs, timed or not, include those on the perfect crystal, and any on an element, but not those behind its hull of competing phases."]}}